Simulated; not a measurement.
{"formula": "SmPd2Ge2", "space_group": "I4/mmm", "property": "surface energy and work function", "of": {"face": "(0 0 1)", "terminations": ["Sm, with Ge at 1.22 Å beneath it as cut", "Ge, with 2 Pd at 1.31 Å beneath it as cut"]}, "method": {"name": "r²SCAN on a slab", "program": "our DFT code", "known_error": "In our r²SCAN tests, work functions were 0.2 eV too low on average and up to 0.7 (37 faces of 16 crystals), and five elements' mean surface energies within 21% of measurement; compounds' are untested."}, "notes": ["The surface stress is rough: in our test on one face of a metal, it went from 0.8 to 1.9 N/m with the mesh and the thickness.", "The cut breaks 21.9 Sm–Ge (3.26 Å), 21.9 Sm–Pd (3.32 Å) and 5.5 Ge–Ge (2.45 Å) bonds per nm², for the two new faces together.", "The slab's two sides differ, so its energy and stress are their means, and any pair of numbers is in the order of the terminations.", "The slab is bare and stoichiometric. A learned potential (PET-OMat) chose its cut and starting positions, from which r²SCAN relaxed it, with its middle held. A reconstruction may have been missed, and no other thickness was tried.", "The remaining notes are on the crystal's structure and ground state.", "Sm is calculated as trivalent, with its 4f electrons held in the core, so their moment and levels are left out. Its PAW file is pslibrary's, regenerated with an added f projector that was set by agreement with VASP."], "caution": "The crystal's structure or ground state is in some doubt; see the notes after the results.", "structure": {"cell": {"a": 4.276, "c": 10.142}, "sites": [["Sm", "2a", 0, 0, 0], ["Pd", "4d", 0, 0.5, 0.25], ["Ge", "4e", 0, 0, 0.3792]], "relaxed_in": "r²SCAN", "starting_structure": "a calculated one from the Materials Project", "slab": {"atoms": 15, "thickness_A": 15.2, "surface_cell": {"a": 4.28, "b": 4.28, "gamma": 90.0}}}, "values": {"mean_surface_energy_J_per_m2": 1.37, "work_function_eV": [2.67, 4.51], "mean_tensile_surface_stress_averaged_over_directions_N_per_m": 0.4, "outer_atoms_move_out_from_slab_middle_A": [{"Sm": -0.42}, {"Ge": -0.1}]}, "ground_state": {"method": "r²SCAN", "program": "our DFT code", "energy_above_hull_meV_per_atom": 0, "magnetic_order_without_4f_moments": "none"}, "notes_on_the_results": {"notes": ["Another cut of this face gives 1.42 J/m².", "The remaining notes are on the crystal's structure and ground state.", "Learned potentials relaxed some other structures of this formula and put them higher, and DFT didn't calculate them, so one may still be lower."]}, "run_times": {"this_property": ["The learned potential PET-OMat, first guess at the structure, which DFT may not use (5 atoms): 9 s on 4 vCPUs (AMD EPYC).", "The learned potential PET-OMat, screening and relaxations of candidate slabs, 3 runs (at most 112 atoms): from 21 s (1 face) to 2.6 min (13 faces) on 16 vCPUs (AMD EPYC), summing to 3.6 min.", "Our DFT code, r²SCAN relaxation in a fixed cell, 5 runs (cell with vacuum): from 19 s (15 atoms, 81 k-points, 4 steps) to 1.7 min (40 atoms, 36 k-points, 5 steps) on 16 vCPUs (Intel Xeon), summing to 5.7 min.", "Our DFT code, r²SCAN single point, 6 runs: from 33 s (10 atoms, 1,183 k-points) to 1.9 min (30 atoms, 91 k-points, cell with vacuum) on 16 vCPUs (Intel Xeon), summing to 7.0 min.", "Our DFT code, r²SCAN single point, 4 runs: from 26 s (5 atoms, 13×13×13 k-mesh) to 2.0 min (5 atoms, 2,275 k-points) on 4 vCPUs (Intel Xeon), summing to 5.6 min.", "Together these used 4.7 vCPU-hours.", "These runs were for 5 cuts of its faces together."]}}